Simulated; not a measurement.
{"formula": "SiP2O7", "space_group": "P6_3/m", "property": "effective masses", "method": {"name": "r²SCAN without spin–orbit coupling or phonons, as the bare bands' conductivity masses, averaged over each edge's carriers at 300 K", "program": "The DFT code and BoltzTraP2 26.3.1", "known_error": "In our tests against HSE06 with spin–orbit coupling, r²SCAN's mean masses were 8% off for the electrons of 12 semiconductors and 13% off for the holes of nine, which were mostly too light."}, "notes": ["A carrier's mass is the harmonic mean over directions.", "The distance to the next band is the least at one k-point, among the states within 0.1 eV of the edge.", "The remaining notes are on the crystal's structure and ground state.", "A real form can lie above another if it is made at high pressure or temperature. DFT can also misrank two forms, as r²SCAN puts rutile above anatase, and hcp Co above bcc.", "The gap in r²SCAN is typically 20 to 30% too narrow, by our tests."], "values": {"electron_mass_mₑ": 0.53, "electron_masses_by_direction_mₑ": {"in the ab plane": 0.58, "along c": 0.45}, "electron_density_of_states_mass_mₑ": 0.53, "effective_density_of_conduction_states_at_300_K_per_cm3": 9.7e+18, "conduction_bottom_at": "Γ", "distance_to_the_next_conduction_band_eV": 1.05, "hole_mass_mₑ": 2.8, "hole_masses_by_direction_mₑ": {"in the ab plane": 5.0, "along c": 1.5}, "hole_density_of_states_mass_mₑ": 5.3, "effective_density_of_valence_states_at_300_K_per_cm3": 3.1e+20, "valence_top_at": "Γ", "distance_to_the_next_valence_band_eV": 0.0}, "structure": {"cell": {"a": 4.72, "c": 12.032}, "sites": [["Si", "2b", 0, 0, 0], ["P", "4f", "1/3", "2/3", 0.12], ["O", "2c", "1/3", "2/3", 0.25], ["O", "12i", 0.064, 0.3298, 0.086]], "relaxed_in": "r²SCAN", "starting_structure": "a calculated one from the Open Quantum Materials Database"}, "ground_state": {"method": "r²SCAN", "program": "dft", "energy_above_hull_meV_per_atom": 6, "magnetic_order": "none"}, "notes_on_the_results": {"notes": ["Two bands meet at the valence top.", "The remaining notes are on the crystal's structure and ground state.", "The crystal lies 6 meV per atom above another structure of this formula, a measured one (COD 8103663) in space group P2_1/c."]}, "run_times": {"this_property": ["r²SCAN single point with band energies, 3 runs (20 atoms, 50 k-points): from 10 s (bands at 28 k-points) to 15 s (bands at 42 k-points) on 4 vCPUs (AMD EPYC), summing to 35 s.", "r²SCAN single point with band energies, 4 runs (20 atoms, 50 k-points): from 12 s to 23 s (both of those: bands at 320 k-points) on 16 vCPUs (AMD EPYC), summing to 63 s.", "BoltzTraP2, band interpolation and Boltzmann transport (20 atoms, 5 bands, 491 irreducible k-points): 29 s on 4 vCPUs (AMD EPYC).", "Together these used 21 vCPU-minutes."]}}